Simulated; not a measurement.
{"step": "Si• + HF → Si–F + H", "site": "a dangling bond on Si, backed by three Si", "place": "0.8 Å into the Si from interface 2, Si(001) under SiO₂", "stack": "SiO₂ on Si(001) (model 3)", "series": ["a molecule that passivates one dangling bond and frees an H atom (at H110, a dangling bond on Si, backed by three Si) in a stack of SiO₂ on Si(001) (model 3), by the molecule", "the step X• + HF → X–F + H (X is the site's own atom), at the dangling bonds in a stack of SiO₂ on Si(001) (model 3)", "X• + HF → X–F + H (X is the site's own atom), at the dangling bond that H110 leaves in a stack of SiO₂ on Si(001) (model 3), and in stacks of the same bonding, by the channel's share of Ge"], "model": "The clean cell has 208 atoms and is 10.9 × 10.9 Å in the plane. It repeats 18 Å of Si and 12 Å of amorphous SiO₂, with no vacuum. In the plane the Si has r²SCAN's lattice constant (a = 5.444 Å). The film is one small, fully bonded network of about 2.2 g/cm³, which stands in for the glass. The channel's atoms with one, two and three bonds to O number 2, 5 and 2 at interface 1, and 2, 5 and 0 at interface 2. The cell is one of 48 networks that were annealed by switching bonds under a model of springs, with six H atoms on chosen sorts of site. The learned potential PET-MAD relaxed the lowest, and r²SCAN chose among eight for a low energy, a clean gap, a small field in the channel and a usual density. The cell was aged until 47 anneals and pushes with PET-MAD proposed nothing that r²SCAN put 0.01 eV lower. r²SCAN then relaxed its atoms and its period. A real interface has many local structures, and this is only one. The disorder of so small a cell leaves a built-in field of about 0.5 V/nm in the film, in HSE06, which shifts its levels with depth.", "method": "Plane-wave PAW DFT in our DFT code, with waves that fade out about a cutoff of 510 eV and end at 561, the one k-point (¼, ¼, ¼) and 0.01 eV of Gaussian smearing. A model of springs sketched routes for this step, with its possible partners and the sides from which they meet. A learned potential followed those, and proposed 2 routes. The meta-GGA r²SCAN took a single point at each one's top, and relaxed the ends of each, with all atoms free in a fixed lattice. It ran a climbing-image nudged elastic band of five inner images on 1 of them. The screened hybrid HSE06 then relaxed that route's ends and band again. The values in the double range-separated hybrid HISS and the long-range corrected hybrid LC-ωPBE are single points on HSE06's structures. The values in r²SCAN+rVV10 and the GGA RPBE are single points on r²SCAN's structures. The periodic images of each stage's fitted dipole are removed by this study's own model of layered dielectrics. Every functional's start, top and end were solved with a search for lower electronic states. This is one step at one site of one model, and another mechanism can be lower. The energies have no vibrations, tunnelling or temperature.", "known_errors": "Against 10 measured activation energies of H₂'s reaction with dangling bonds and of the H's loss, with zero-point terms, HSE06 was 0.35 eV off on average (16% of their size). That missed our marks, but beat predicting no change between like cases. The others' mean misses were: HISS 0.36 eV (17%), r²SCAN 0.39 eV (18%). At the Si and Ge of a channel, its barriers counted from H₂ in the gas were on average 0.33 eV too low (21%), and its energies to free an H atom 0.48 eV too high (18%). Some of the measured barriers count from H₂ dissolved in the oxide, which could move that first error by 0.1 eV (6%) either way. Those are all in Si, SiGe, SiC or SiO₂, and no other material's, passivant's or step's energy was checked. In 162 cases drawn at random, a wider search from another seed found a top over 0.1 eV lower in r²SCAN for 11, by up to 1.05 eV (65% of its barrier). In 124 cases, VASP's r²SCAN barrier on the same structures differed by 0.01 eV on average (0.9%). A site alone was relaxed once from the clean stack's structure, with no search for lower forms. ", "notes": ["In HSE06 and r²SCAN the H that is given off ends bonded to Si7 and Si15, and not as a free atom.", "In r²SCAN another route's end, with the products placed otherwise, lies 0.09 eV under this one's, so the barrier from there is that much higher."], "conventions": "The reaction energy is the end's less the start's. Each is this route's own local minimum, with the reactants or the products side by side, and their lowest form can lie well under it. Atoms keep their numbers in the clean stack, but for added ones and the site's own H, which follow those, and z runs across the layers. Each near atom is given in one periodic image, so a bond may cross the cell's edge. An IAO charge is an atom's charge in our DFT code's intrinsic atomic orbitals.", "bonds_in_HSE06": {"broken": ["Si7–Si15", "F209–H210"], "formed": ["Si7–F209", "Si7–H210", "Si15–H210"]}, "barrier_eV": {"HSE06": 1.1, "HISS": 1.26, "LC-ωPBE": 1.3, "r²SCAN": 1.04, "r²SCAN+rVV10": 1.05, "RPBE": 0.92}, "reverse_barrier_eV": {"HSE06": 1.35, "HISS": 1.56, "LC-ωPBE": 1.51, "r²SCAN": 1.41, "r²SCAN+rVV10": 1.38, "RPBE": 1.17}, "reaction_energy_eV": {"HSE06": -0.25, "HISS": -0.29, "LC-ωPBE": -0.21, "r²SCAN": -0.37, "r²SCAN+rVV10": -0.34, "RPBE": -0.25}, "eV over the neutral dangling bond alone and HF in the gas": {"start": {"HSE06": 0.04, "HISS": 0.0, "LC-ωPBE": 0.06, "r²SCAN": -0.13, "r²SCAN+rVV10": -0.28, "RPBE": 0.38}, "top": {"HSE06": 1.14, "HISS": 1.27, "LC-ωPBE": 1.35, "r²SCAN": 0.91, "r²SCAN+rVV10": 0.77, "RPBE": 1.3}, "end": {"HSE06": -0.22, "HISS": -0.29, "LC-ωPBE": -0.15, "r²SCAN": -0.5, "r²SCAN+rVV10": -0.62, "RPBE": 0.13}}, "eV over the neutral passivated site alone and a free H atom": {"start": {"HSE06": -0.42, "HISS": -0.33, "LC-ωPBE": -0.23, "r²SCAN": -0.48, "r²SCAN+rVV10": -0.55, "RPBE": -0.35}, "top": {"HSE06": 0.68, "HISS": 0.93, "LC-ωPBE": 1.07, "r²SCAN": 0.56, "r²SCAN+rVV10": 0.49, "RPBE": 0.56}, "end": {"HSE06": -0.67, "HISS": -0.62, "LC-ωPBE": -0.44, "r²SCAN": -0.85, "r²SCAN+rVV10": -0.89, "RPBE": -0.61}}, "reaction_energy_between_the_separated_parts_eV": {"HSE06": 0.45, "HISS": 0.34, "LC-ωPBE": 0.29, "r²SCAN": 0.35, "r²SCAN+rVV10": 0.27, "RPBE": 0.74}, "agreement_of_the_functionals": {"spread_of_the_barrier": "0.38 eV, or 35% of HSE06's barrier", "all_give_the_reaction_energy_one_sign": true}, "paths": {"HSE06": {"distance_along_it_angstrom": [0.0, 1.05, 2.4, 3.56, 4.77, 5.63, 6.63], "uncorrected_energy_eV": [0.0, 0.15, 0.29, 0.54, 1.1, -0.12, -0.25], "lengths_angstrom": {"Si7–Si15": [2.34, 2.33, 2.32, 2.32, 2.42, 2.71, 3.14], "Si7–F209": [2.85, 2.73, 2.53, 2.51, 1.86, 1.62, 1.61], "Si7–H210": [2.96, 3.12, 3.13, 2.66, 1.95, 1.94, 1.79], "Si15–H210": [4.59, 4.31, 3.75, 2.84, 1.93, 1.52, 1.53], "F209–H210": [0.95, 0.93, 0.94, 0.93, 1.14, 2.04, 2.26]}}, "r²SCAN": {"distance_along_it_angstrom": [0.0, 1.21, 2.47, 3.51, 4.75, 5.73, 6.8], "uncorrected_energy_eV": [0.0, 0.14, 0.33, 0.51, 1.04, -0.22, -0.37], "lengths_angstrom": {"Si7–Si15": [2.34, 2.33, 2.32, 2.33, 2.41, 2.76, 3.17], "Si7–F209": [2.85, 2.72, 2.55, 2.53, 1.89, 1.62, 1.61], "Si7–H210": [2.95, 3.14, 3.08, 2.68, 1.98, 1.92, 1.7], "Si15–H210": [4.59, 4.27, 3.69, 2.9, 1.96, 1.52, 1.57], "F209–H210": [0.95, 0.94, 0.94, 0.93, 1.13, 2.07, 2.31]}}}, "hydrogen's_vibrations_in_r²SCAN": {"moving_atoms_with_all_others_held": ["H210"], "harmonic_modes_per_cm": {"start": [661, 851, 3315], "top": ["850i", 651, 1231], "end": [451, 708, 1750]}, "zero_point_energy_to_add_eV": {"barrier": {"H": -0.183, "D": -0.129}, "reverse_barrier": {"H": -0.064, "D": -0.045}, "reaction_energy": {"H": -0.119, "D": -0.084}}}, "rates": {"about": "Estimates as (kT/h) exp(−barrier/kT), with any zero-point term above, and with no entropy or tunnelling. They are for atoms that already lie as at that end, so the supply of a reactant isn't in them. A barrier under 0.15 eV has none, nor has a path with no top between its ends, or an end that is held or that lies over a dip. The isotope ratio is from the harmonic partition functions of the modes above. An error of 0.1 eV is a factor of 18 at 125 °C, and of 6 at 400 °C.", "forward at 125 °C": {"log10_per_second": {"HSE06": 1.3, "HISS": -0.7, "LC-ωPBE": -1.2, "r²SCAN": 2.1, "r²SCAN+rVV10": 1.9, "RPBE": 3.6}, "spread_in_decades": 4.8, "rate_over_that_with_D_for_every_moving_H": 4.9}, "forward at 400 °C": {"log10_per_second": {"HSE06": 6.3, "HISS": 5.1, "LC-ωPBE": 4.8, "r²SCAN": 6.7, "r²SCAN+rVV10": 6.7, "RPBE": 7.6}, "spread_in_decades": 2.8, "rate_over_that_with_D_for_every_moving_H": 2.7}, "reverse at 125 °C": {"log10_per_second": {"HSE06": -3.4, "HISS": -6.0, "LC-ωPBE": -5.4, "r²SCAN": -4.1, "r²SCAN+rVV10": -3.7, "RPBE": -1.1}, "spread_in_decades": 4.9, "rate_over_that_with_D_for_every_moving_H": 2.0}, "reverse at 400 °C": {"log10_per_second": {"HSE06": 3.5, "HISS": 1.9, "LC-ωPBE": 2.3, "r²SCAN": 3.1, "r²SCAN+rVV10": 3.3, "RPBE": 4.9}, "spread_in_decades": 3.0, "rate_over_that_with_D_for_every_moving_H": 1.6}}, "electrons_in_HSE06": {"gap of Si, eV": 1.13, "start": {"iao_charges": {"F209": -0.51, "H210": 0.45, "Si7": 0.01}, "hirshfeld_spins": {"Si7": 0.53}, "localised orbitals over the valence edge of Si": [{"eV": -0.08, "spin": "up", "filling": 1.0, "largest_shares": {"Si7": 0.4}}, {"eV": 1.29, "spin": "down", "filling": 0.0, "largest_shares": {"Si7": 0.24, "Si8": 0.05}}]}, "top": {"iao_charges": {"F209": -0.44, "H210": 0.31, "Si7": 0.31}, "hirshfeld_spins": {"Si7": 0.23, "Si15": 0.07, "Si4": 0.06, "Si8": 0.06}, "localised orbitals over the valence edge of Si": [{"eV": 0.58, "spin": "up", "filling": 1.0, "largest_shares": {"Si7": 0.21, "H210": 0.07, "Si4": 0.06, "Si15": 0.05}}]}, "end": {"iao_charges": {"F209": -0.53, "H210": -0.1, "Si7": 0.6}, "hirshfeld_spins": {"Si7": 0.31, "Si15": 0.08, "Si8": 0.06, "Si16": 0.06}, "localised orbitals over the valence edge of Si": [{"eV": 0.7, "spin": "up", "filling": 1.0, "largest_shares": {"Si7": 0.26, "H210": 0.07, "Si8": 0.06, "Si15": 0.06}}]}}, "ends_in_HSE06": {"start": [{"atom": "F209", "bonds_angstrom": {"H210": 0.946}}, {"atom": "H210", "bonds_angstrom": {"F209": 0.946}}, {"atom": "Si7", "bonds_angstrom": {"Si15": 2.335, "Si16": 2.339, "Si8": 2.401}, "bond_angles_degrees": [109.7, 110.8, 112.1]}], "end": [{"atom": "F209", "bonds_angstrom": {"Si7": 1.606}}, {"atom": "H210", "bonds_angstrom": {"Si15": 1.532, "Si7": 1.793}, "bond_angles_degrees": [141.4]}, {"atom": "Si7", "bonds_angstrom": {"F209": 1.606, "H210": 1.793, "Si16": 2.302, "Si8": 2.321}, "bond_angles_degrees": [83.1, 90.2, 107.1, 119.8, 120.5, 128.0]}]}, "near_atoms_in_HSE06_angstrom": {"start": {"H210": [2.43, 0.74, -1.8], "F209": [1.82, 0.06, -2.04], "Si15": [-0.42, 0.41, 1.78], "Si7": [1.51, -0.42, 0.76], "Si4": [-2.05, 1.51, 0.45], "O175": [-0.76, -2.57, -0.46], "O161": [-1.41, 2.22, -0.89], "O167": [-1.12, -1.12, -2.64], "Si128": [-0.49, -2.5, -2.07], "O170": [0.38, 2.29, -2.82], "Si8": [3.17, 1.31, 0.64], "O186": [1.09, -2.61, -2.31], "Si20": [-1.76, -1.03, 3.11], "Si23": [0.85, 1.76, 3.24], "Si16": [2.35, -2.31, 1.85], "O185": [3.38, 1.76, -0.98], "Si140": [0.32, 1.64, -4.31], "O159": [1.39, 0.5, -4.68], "O146": [3.7, -1.97, -2.53], "Si116": [2.44, -2.75, -3.19], "Si24": [3.74, -1.01, 3.22], "Si11": [5.01, 0.4, 1.81], "Si129": [4.49, 2.81, -1.61], "O194": [2.14, -2.09, -4.64], "O199": [-5.46, 1.98, -2.62]}, "top, those over 0.1 Å from the start": {"H210": [0.0, 0.0, 0.0], "F209": [0.84, -0.32, -0.71], "Si7": [1.67, -0.34, 0.95], "Si8": [3.27, 1.35, 0.6], "O159": [1.44, 0.41, -4.55]}, "end, those over 0.1 Å from the start": {"H210": [0.31, -0.44, 1.18], "F209": [1.18, -0.45, -0.9], "Si15": [-0.64, 0.49, 1.95], "Si7": [1.96, -0.5, 0.5], "Si8": [3.32, 1.38, 0.59], "O186": [1.07, -2.66, -2.4], "Si20": [-1.88, -1.05, 3.19], "Si16": [2.44, -2.35, 1.79], "O185": [3.52, 1.87, -0.98], "O159": [1.45, 0.43, -4.55], "O146": [3.64, -1.95, -2.44], "Si129": [4.59, 2.87, -1.66], "O194": [2.24, -2.11, -4.67], "O199": [-5.39, 2.04, -2.71]}}, "run_times": ["r²SCAN relaxation in our DFT code (208 atoms): 37 s on 16 vCPUs (AMD EPYC).", "r²SCAN single point with a search for lower states in our DFT code, 6 runs (207 to 209 atoms): 67 to 201 s each on 16 vCPUs (AMD EPYC, Intel Xeon).", "sketches of the reaction's routes from a model of springs: 5 s on 2 vCPUs (AMD EPYC).", "searches for saddles and their ends with a learned potential, and not DFT (209 atoms): 46 s on one shared H100.", "r²SCAN single point in our DFT code, 2 runs (209 atoms): 44 to 74 s each on 16 vCPUs (AMD EPYC, Intel Xeon).", "r²SCAN relaxation of a reaction's end in our DFT code, 6 runs (207 to 209 atoms): 149 to 365 s each on 16 vCPUs (AMD EPYC, Intel Xeon).", "r²SCAN elastic band in our DFT code (209 atoms): 6,237 s on 16 vCPUs (Intel Xeon).", "HSE06 relaxation in our DFT code (208 atoms): 17 s on one H200.", "HSE06 single point with a search for lower states in our DFT code (208 atoms): 27 s on one H200.", "HSE06 relaxation of a reaction's end in our DFT code, 3 runs (208 to 209 atoms): 274 to 1,574 s each on 16 vCPUs (AMD EPYC, Intel Xeon, Intel Xeon 6975P-C).", "HSE06 elastic band in our DFT code (209 atoms): 3,098 s on 32 vCPUs (AMD EPYC).", "HSE06 single point with a search for lower states in our DFT code, 3 runs (209 atoms): 695 to 1,236 s each on 16 vCPUs (AMD EPYC, AMD EPYC 9755).", "HSE06 relaxation of a reaction's end in our DFT code (207 atoms): 22 s on one H100.", "HSE06 single point with a search for lower states in our DFT code, 2 runs (207 to 208 atoms): 27 s each on one H100.", "HISS single point with a search for lower states in our DFT code, 3 runs (209 atoms): 656 to 1,270 s each on 16 vCPUs (AMD EPYC, Intel Xeon, Intel Xeon 6975P-C).", "HISS single point with a search for lower states in our DFT code, 2 runs (207 to 208 atoms): 48 to 50 s each on one H200.", "HISS single point with a search for lower states in our DFT code (208 atoms): 41 s on one H100.", "RPBE single point with a search for lower states in our DFT code, 6 runs (207 to 209 atoms): 48 to 166 s each on 16 vCPUs (AMD EPYC, Intel Xeon).", "r²SCAN+rVV10 single point with a search for lower states in our DFT code, 6 runs (207 to 209 atoms): 80 to 251 s each on 16 vCPUs (AMD EPYC, Intel Xeon).", "LC-ωPBE single point with a search for lower states in our DFT code, 3 runs (209 atoms): 3,469 to 4,100 s each on 16 vCPUs (AMD EPYC 9755, Intel Xeon).", "LC-ωPBE single point with a search for lower states in our DFT code, 2 runs (207 to 208 atoms): 59 to 60 s each on one H200.", "LC-ωPBE single point with a search for lower states in our DFT code (208 atoms): 55 s on one H100.", "r²SCAN displacements of hydrogen in our DFT code, 3 runs (209 atoms): 261 to 452 s each on 16 vCPUs (AMD EPYC, Intel Xeon)."]}